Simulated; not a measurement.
{"formula": "In3GaP4", "space_group": "P-43m", "property": "point defect", "of": {"defect": "interstitial In"}, "method": {"name": "HSE06 supercell at one k-point, with the atoms held where r²SCAN left them after a search in PBEsol, and corrected for its size", "program": "VASP 6.6.1, with our DFT code for the band gap and the permittivities, and pydefect 0.10.1 for the correction", "known_error": "This sort of defect wasn't checked systematically, but donors' levels deeper than 0.1 eV were 0.3 eV from measured ones on average, and anion vacancies' 0.5 eV."}, "notes": ["Each charge's spin was chosen in PBEsol, at a k-point that splits degenerate levels, so a higher one may be the true one. Only its likeliest places were calculated, so a lower one may have been missed. Only the nearest neighbours are listed, so longer bonds may be left out.", "A shallow level's depth isn't the hybrid's own, since the model takes its mass and permittivity from the study in r²SCAN.", "The remaining notes are on the crystal's structure and ground state.", "The gap in r²SCAN is typically 20 to 30% too narrow, by our tests."], "structure": {"cell": {"a": 5.792}, "sites": [["In", "3c", 0, 0.5, 0.5], ["Ga", "1a", 0, 0, 0], ["P", "4e", 0.2388, 0.2388, 0.2388]], "relaxed_in": "r²SCAN", "starting_structure": "a calculated one from the Alexandria database"}, "values": {"host_band_gap_eV": 1.57, "stable_charges": [3, 2, 1, 0], "transition_levels": [{"charges": "+3/+2", "above_valence_band_eV": 0.41, "below_conduction_band_eV": 1.16}, {"charges": "+2/+1", "above_valence_band_eV": 0.68, "below_conduction_band_eV": 0.89}, {"charges": "+1/0", "above_valence_band_eV": 1.57, "below_conduction_band_eV": 0.0, "kind": "shallow donor"}]}, "ground_state": {"method": "r²SCAN", "program": "our DFT code", "energy_above_hull_meV_per_atom": 19, "magnetic_order": "none"}, "notes_on_the_results": {"notes": ["Charges from +3 to −1 were calculated, in a supercell of 48 atoms whose images lie 10.0 Å apart. There, at one mean-value k-point, away from Γ, VASP relaxed 26 defect structures with PBEsol, and then, with r²SCAN, the best at each charge that the defect held. A relaxation stops, often at its first step in the second functional, once it is predicted to gain under 4 meV more in the first or 8 meV in the second, and that gain is counted. One that runs out of steps may have up to 50 meV left. The size correction (after Kumagai and Oba) uses a static permittivity of 12.5.", "VASP then ran HSE06 on five of the defect's structures and on the perfect cell, with the atoms held. Those are the states that were stable in r²SCAN or might become so, and the hybrid hasn't tested any other charge. The valence-band top is the perfect cell's highest level, moved by r²SCAN's step from its k-point to the true top, and the gap of 1.6 eV is HSE06's by our DFT code.", "As the Fermi level rises through the gap, the defect's charge goes from +3 to +2, then +1, then 0. (+3/+2) lies 0.41 eV above the valence-band top and 1.16 eV below the conduction-band bottom. (+2/+1) lies 0.68 eV above the valence-band top and 0.89 eV below the conduction-band bottom. (+1/0) is shallow: no deeper state of its electron was found, and a hydrogen-like model with a calculated band mass of 0.11 free-electron masses binds it by under 0.01 eV. No negative state was found to be stable in the gap.", "Counting from the valence-band top, the study from r²SCAN's energies, in the same gap, has (+3/+2) at 0.35 eV; (+2/+1) at 0.63 eV; (+1/0) shallow, under 0.01 eV from the conduction-band bottom by a hydrogen-like model.", "At a charge of +3, it has 4 P at 2.49 to 2.65 Å, and one Ga atom has moved 2.9 Å away from it. At a charge of +2, with one unpaired electron and 35% of the atoms' spin on one Ga, it has 4 P at 2.52 to 2.65 Å and 1 Ga at 3.07 Å, and one Ga atom has moved 2.9 Å away from it. At a charge of +1, it has 4 P at 2.53 to 2.65 Å and 1 Ga at 3.03 Å, and one Ga atom has moved 2.9 Å away from it.", "Where this defect's charge is +3 or +2, an atom has left its site, or a carrier lies some way off, so the defect has no clear centre. The size correction's point charge is then put at whichever of several places, among the defect's parts, makes the correction largest. One point charge describes so extended a defect only roughly, so those energies and their levels are less sure.", "At charges of +3, +1 and −1, eight of the structures began with this In exchanged with a nearby Ga, or in a further void, between cations. Low-lying results were relaxed at neighbouring charges too. The promising ones were relaxed with r²SCAN too, and were to count only where they lay over 0.05 eV below the best other structure. In VASP's runs with r²SCAN, those led to a lower structure than the rest of the search did, by 0.43 eV at +3, 0.67 eV at +2 and 0.51 eV at +1. At +3 the hybrid was run both on the best of those structures and on the best other one, and took the lower by its own energies. At +3, +2 and +1 this In has taken the place of one Ga, and lies 0.15 to 0.23 Å from that site. So the defect is there really In on Ga's site, with an interstitial Ga 3.03 to 3.11 Å away. At +3 that Ga has 4 P at 2.42 Å. No barrier between the forms was calculated, so a higher one may persist, with other levels. With a shallow or a trapped carrier, the defect keeps the form that it has at the charge which binds that carrier. Once this In has the site of one Ga, and that atom lies about 4.5 Å away or more, the two are taken as separate defects, and aren't counted here. Those may together cost less."]}, "run_times": {"this_property": ["Our DFT code, r²SCAN single point (8 atoms, 54 k-points): 4 s on 4 vCPUs (Intel Xeon 6975P-C).", "Our DFT code, HSE06 single point with band energies (8 atoms, 5×5×5 k-mesh, bands at 2 k-points): 37 s on 16 vCPUs (AMD EPYC).", "Our DFT code, r²SCAN single point with band energies (8 atoms, 5×5×5 k-mesh, bands at 4 k-points): 7 s on 4 vCPUs (AMD EPYC).", "Our DFT code, r²SCAN DFPT Γ-point phonons, permittivity and Born charges with their ground state (8 atoms, 108 k-points, 500-point k-mesh for the density and further k-points of its own for the field's response): 28 s on 16 vCPUs (AMD EPYC).", "pydefect, finite-size charge corrections, 34 runs: 2 to 4 s each on 4 vCPUs, summing to 91 s.", "Its runs, timed or not, include those on the perfect crystal, and the semilocal search for the defect's structures."]}}